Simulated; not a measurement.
{"formula": "SrGa2As2O7", "space_group": "R32", "property": "second-order optical susceptibility", "method": {"name": "r²SCAN perturbation theory to third order, for the electrons at low frequency with the ions held", "program": "The DFT code, with our own scripts for the figures over directions", "known_error": "In our tests on 17 crystals with gaps over 1.5 eV in r²SCAN, a main entry was typically 15% from the one measured with infrared light and at worst 3 times it, in NaNO₂, and small entries were far rougher."}, "notes": ["The response has local fields but no excitons, and keeps r²SCAN's own gap, which is about 4.5 eV on its k-mesh, though a mesh can miss the band edges.", "d is half of χ⁽²⁾, in Voigt's notation with x along a and z along c. Symmetry, and Kleinman's at low frequency, gives the entries that aren't listed, and all change sign in the inverted crystal.", "A powder's d is Kurtz and Perry's root mean square over orientations, which ignores phase matching. The largest d is a size, without its sign.", "Miller's ratio is the powder's d over the cube of the mean linear susceptibility.", "The remaining notes are on the crystal's structure and ground state.", "The gap in r²SCAN is typically 20 to 30% too narrow, by our tests."], "structure": {"cell": {"a": 5.26, "c": 24.33}, "sites": [["Sr", "3a", 0, 0, 0], ["Ga", "6c", 0, 0, 0.4275], ["As", "6c", 0, 0, 0.231], ["O", "3b", 0, 0, 0.5], ["O", "18f", 0.0209, 0.4006, 0.9353]], "relaxed_in": "r²SCAN", "starting_structure": "a calculated one from the Open Quantum Materials Database"}, "values": {"powder_d_pm_per_V": 1.54, "largest_d_with_pump_and_harmonic_polarised_alike_pm_per_V": 2.23, "light_polarised_for_that_d": "along a", "d_pm_per_V": {"d11": 2.23}, "refractive_indices_for_light_polarised": {"across c": 1.787, "along c": 1.682}, "miller_ratio_pm_per_V": 0.173}, "ground_state": {"method": "r²SCAN", "program": "dft", "energy_above_hull_meV_per_atom": 10, "magnetic_order": "none"}, "run_times": {"this_property": ["r²SCAN DFPT Raman tensors and χ⁽²⁾ with their ground state (12 atoms, 3×3×3 k-mesh, 4×4×4 k-mesh for the density and further k-points of its own for the field's response): 35 s on 16 vCPUs (AMD EPYC)."]}}